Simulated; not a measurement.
{"formula": "C12H30I4N2", "space_group": "C2/m", "property": "electric field gradients and quadrupole couplings", "method": {"name": "r²SCAN+rVV10", "program": "dft", "known_error": "In our tests on 74 crystals, 83 quadrupole couplings of various elements lay typically 10% from the measured ones, and within 25% four times in five, though small ones can be far off."}, "notes": ["The gradients are for atoms at rest. Vzz is the tensor's principal value of largest size. A coupling is the size of eQVzz/h, for the isotope's tabulated quadrupole moment Q (Stone, IAEA, INDC(NDS)-0833, 2021). A site's number counts its element's sites in the structure's order.", "Spin–orbit coupling is left out, which can move the gradients at and beside I. In our tests it moved some heavy elements' by next to nothing, and Bi's in Bi₂Se₃ by over half.", "Our tests had no ²H, and no ¹⁴N in a molecule. Where water or a CH₃, NH₃ or NH₄ group turns, a measured coupling is an average, and can be far smaller.", "The remaining notes are on the crystal's structure and ground state.", "In a crystal of molecules, the gap in r²SCAN+rVV10 was typically 35 to 45% narrower than by G₀W₀ in our tests.", "With spin–orbit coupling a gap in r²SCAN+rVV10 is usually too narrow, so it needn't be nearer the real one than the gap without."], "caution": "Some of these results are doubtful; see the notes after them.", "structure": {"cell": {"a": 25.712, "b": 7.533, "c": 5.627, "beta": 101.28}, "sites": [["C", "4i", 0.0283, 0, 0.071], ["C", "4i", 0.0686, 0, 0.9044], ["C", "4i", 0.1235, 0, 0.0612], ["C", "4i", 0.2191, 0, 0.1174], ["C", "8j", 0.1684, 0.1611, 0.7737], ["H", "4i", 0.2529, 0, 0.0268], ["H", "8j", 0.0347, 0.1172, 0.1886], ["H", "8j", 0.0623, 0.1178, 0.7883], ["H", "8j", 0.1293, 0.1186, 0.1756], ["H", "8j", 0.1333, 0.158, 0.6305], ["H", "8j", 0.1677, 0.2789, 0.8853], ["H", "8j", 0.204, 0.1589, 0.6957], ["H", "8j", 0.2193, 0.1188, 0.2279], ["N", "4i", 0.1693, 0, 0.9289], ["I", "4i", 0.3246, 0, 0.6703], ["I", "4i", 0.4481, 0, 0.5522]], "relaxed_in": "r²SCAN+rVV10", "starting_structure": "a measured one from the Crystallography Open Database"}, "values": {"sites": {"C1": {"Vzz_1e21_V_per_m2": -0.77, "asymmetry": 0.85}, "C2": {"Vzz_1e21_V_per_m2": 0.84, "asymmetry": 0.76}, "C3": {"Vzz_1e21_V_per_m2": 4.07, "asymmetry": 0.12}, "C4": {"Vzz_1e21_V_per_m2": 4.1, "asymmetry": 0.02}, "C5": {"Vzz_1e21_V_per_m2": 4.04, "asymmetry": 0.07}, "H1": {"Vzz_1e21_V_per_m2": 2.64, "asymmetry": 0.08, "isotope": "2H", "quadrupole_coupling_size_MHz": 0.183, "highest_NQR_line_MHz": 0.141}, "H2": {"Vzz_1e21_V_per_m2": 2.65, "asymmetry": 0.04, "isotope": "2H", "quadrupole_coupling_size_MHz": 0.183, "highest_NQR_line_MHz": 0.139}, "H3": {"Vzz_1e21_V_per_m2": 2.68, "asymmetry": 0.03, "isotope": "2H", "quadrupole_coupling_size_MHz": 0.185, "highest_NQR_line_MHz": 0.14}, "H4": {"Vzz_1e21_V_per_m2": 2.58, "asymmetry": 0.09, "isotope": "2H", "quadrupole_coupling_size_MHz": 0.178, "highest_NQR_line_MHz": 0.137}, "H5": {"Vzz_1e21_V_per_m2": 2.78, "asymmetry": 0.07, "isotope": "2H", "quadrupole_coupling_size_MHz": 0.192, "highest_NQR_line_MHz": 0.148}, "H6": {"Vzz_1e21_V_per_m2": 2.63, "asymmetry": 0.08, "isotope": "2H", "quadrupole_coupling_size_MHz": 0.182, "highest_NQR_line_MHz": 0.14}, "H7": {"Vzz_1e21_V_per_m2": 2.71, "asymmetry": 0.07, "isotope": "2H", "quadrupole_coupling_size_MHz": 0.187, "highest_NQR_line_MHz": 0.144}, "H8": {"Vzz_1e21_V_per_m2": 2.68, "asymmetry": 0.07, "isotope": "2H", "quadrupole_coupling_size_MHz": 0.185, "highest_NQR_line_MHz": 0.142}, "N": {"Vzz_1e21_V_per_m2": 0.134, "asymmetry": 0.58, "isotope": "14N", "quadrupole_coupling_size_MHz": 0.066, "highest_NQR_line_MHz": 0.059}, "I1": {"Vzz_1e21_V_per_m2": 24.5, "asymmetry": 0.17, "Vzz_axis": "at 30° to the line to its nearest atom, an H", "isotope": "127I", "quadrupole_coupling_size_MHz": 408, "highest_NQR_line_MHz": 122}, "I2": {"Vzz_1e21_V_per_m2": 117, "asymmetry": 0.06, "Vzz_axis": "towards a neighbouring I", "isotope": "127I", "quadrupole_coupling_size_MHz": 1946, "highest_NQR_line_MHz": 584}}}, "ground_state": {"method": "r²SCAN+rVV10", "program": "dft", "energy_above_hull_meV_per_atom": 84, "magnetic_order": "none"}, "notes_on_the_results": {"notes": ["By Löwdin's projections, I1's p orbital along the axis of Vzz holds 1.76 electrons, and the two across it 1.92 each on average; I2's p orbital along the axis of Vzz holds 1.20 electrons, and the two across it 1.97 each on average. These counts move charge from anions to cations, so they compare only between sites with like neighbours, and to about 0.03 electron. In our tests such counts followed large changes of a gradient, but not always those of about 10%.", "Where the asymmetry is near 1, Vzz's sign and axis say little.", "The remaining notes are on the crystal's structure and ground state.", "Its volume ends 5% smaller than in the measured structure from which it began. The calculation leaves out thermal and zero-point expansion."]}, "run_times": {"this_property": ["r²SCAN+rVV10 single point with electric field gradients (48 atoms, 80 k-points): 13 s on 16 vCPUs (AMD EPYC).", "r²SCAN+rVV10 single point (48 atoms, 80 k-points): 26 s on 16 vCPUs (AMD EPYC).", "Together these used 10 vCPU-minutes."]}}